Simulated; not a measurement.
{"formula": "CaHf2Rh3", "space_group": "P4/mmm", "property": "electric field gradients and quadrupole couplings", "method": {"name": "r²SCAN", "program": "dft", "known_error": "In our tests on 74 crystals, 83 quadrupole couplings of various elements lay typically 10% from the measured ones, and within 25% four times in five, though small ones can be far off."}, "notes": ["The gradients are for atoms at rest. Vzz is the tensor's principal value of largest size. A coupling is the size of eQVzz/h, for the isotope's tabulated quadrupole moment Q (Stone, IAEA, INDC(NDS)-0833, 2021). A site's number counts its element's sites in the structure's order.", "Spin–orbit coupling is left out, which can move the gradients at and beside Hf. In our tests it moved some heavy elements' by next to nothing, and Bi's in Bi₂Se₃ by over half."], "caution": "Some of these results are doubtful; see the notes after them.", "values": {"sites": {"Ca": {"Vzz_1e21_V_per_m2": -2.92, "asymmetry": 0.0, "Vzz_axis": "along c", "isotope": "43Ca", "quadrupole_coupling_size_MHz": 2.88, "highest_NQR_line_MHz": 0.618}, "Hf": {"Vzz_1e21_V_per_m2": 1.6, "asymmetry": 0.0, "isotope": "177Hf", "quadrupole_coupling_size_MHz": 131, "highest_NQR_line_MHz": 28.0}, "Rh1": {"Vzz_1e21_V_per_m2": -1.84, "asymmetry": 0.0}, "Rh2": {"Vzz_1e21_V_per_m2": -2.22, "asymmetry": 0.0}}}, "structure": {"cell": {"a": 3.243, "c": 10.481}, "sites": [["Ca", "1a", 0, 0, 0], ["Hf", "2g", 0, 0, 0.3387], ["Rh", "1d", 0.5, 0.5, 0.5], ["Rh", "2h", 0.5, 0.5, 0.2042]], "relaxed_in": "r²SCAN", "starting_structure": "a calculated one from the Open Quantum Materials Database"}, "ground_state": {"method": "r²SCAN", "program": "dft", "energy_above_hull_meV_per_atom": 0, "magnetic_order": "none"}, "notes_on_the_results": {"notes": ["At Hf, Rh1 and Rh2, a coarser mesh of k-points may change the gradient by up to a quarter, or by 0.04 × 10²¹ V/m² where it is small."]}, "run_times": {"this_property": ["r²SCAN single point with electric field gradients (6 atoms, 3,610 k-points): 17 s on 16 vCPUs (AMD EPYC).", "r²SCAN single point with electric field gradients (6 atoms, 1,600 k-points): 32 s on 4 vCPUs (AMD EPYC).", "Together these used 6.7 vCPU-minutes."]}}